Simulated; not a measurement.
{"formula": "Ni5PdPt6", "space_group": "Cmmm", "property": "relaxed structure and formation energy", "method": {"name": "r²SCAN", "program": "dft", "known_error": "On magnetic metals in our tests, it missed measured formation enthalpies by 0.08 eV per atom and volumes by 2% on average. Its competing phases and elements may have used any of our builds. Put on one zero, their energies agreed within 0.13 meV per atom in nine of ten, but about one magnetic run in fifty ended in another state."}, "notes": ["A learned potential took the relaxation's first steps, and DFT finished it. No distortion of lower symmetry was looked for, except any that an order of spins or orbitals brings, so the crystal may be unstable against one.", "The values with spin–orbit coupling rest on a further run, with no atom moved and the spins started along c. All the others leave it out.", "The hull is built from a list of measured and predicted phases of these elements, in the same method. Most of those were relaxed by a learned potential and then loosely by DFT, which in a few left the potential's cell as it was.", "In our tests the cohesive energies of 22 transition metals missed by 0.4 eV per atom on average, and a compound carries its elements' errors in proportion.", "The states at the Fermi level are averaged over about 0.1 eV.", "A label such as Ni1 counts that element's sites, in the structure's order.", "The formation energy is relative to ferromagnetic fcc Ni, fcc Pd (ferromagnetic in r²SCAN, unlike the real metal; the moments lower that metal by about 10 meV per Pd atom) and fcc Pt.", "Our list of phases has no other structure of this formula, so none was compared.", "r²SCAN can give a metal moments that are too large, or that the real one lacks, and can choose the wrong order."], "structure": {"cell": {"a": 3.833, "b": 11.513, "c": 7.338}, "sites": [["Ni", "2a", 0, 0, 0], ["Ni", "4i", 0, 0.3327, 0], ["Ni", "4j", 0, 0.3303, 0.5], ["Pd", "2d", 0, 0, 0.5], ["Pt", "4l", 0, 0.5, 0.2371], ["Pt", "8n", 0, 0.1684, 0.2427]], "relaxed_in": "r²SCAN", "before_relaxation": {"source": "a calculated one from the Alexandria database", "space_group": "Cmmm", "cell": {"a": 3.852, "b": 11.571, "c": 7.45}, "sites": [["Ni", "2a", 0, 0, 0], ["Ni", "4i", 0, 0.3327, 0], ["Ni", "4j", 0, 0.3301, 0.5], ["Pd", "2d", 0, 0, 0.5], ["Pt", "4l", 0, 0.5, 0.2381], ["Pt", "8n", 0, 0.1684, 0.2438]]}}, "values": {"formation_energy_eV_per_atom": -0.111, "energy_above_hull_meV_per_atom": 17, "cohesive_energy_eV_per_atom": 5.23, "band_gap_eV": 0.0, "states_at_fermi_level_per_eV_per_atom": 0.89, "unenhanced_sommerfeld_coefficient_mJ_per_K2_per_mol_of_atoms": 2.1, "density_g_per_cm3": 16.11, "volume_Å3_per_atom": 13.49, "magnetic_order": "ferromagnetic", "kind_of_order_is_decided_in_this_method": true, "net_moment_μB_per_formula_unit": 7.09, "formation_energy_with_spin_orbit_eV_per_atom": -0.102, "band_gap_with_spin_orbit_eV": 0.0, "states_at_fermi_level_with_spin_orbit_per_eV_per_atom": 0.94, "dimensions_of_bonding": 3, "is_polar": false, "nearest_neighbours_Å": {"Ni–Pt": 2.59, "Pd–Pt": 2.71}, "neighbours": {"Ni1": "8 Pt (4 at 2.59 and 4 at 2.63 Å) and 4 Ni at 2.72 Å [cuboctahedron]", "Ni2": "8 Pt (4 at 2.60 and 4 at 2.62 Å) and 4 Ni (2 at 2.70 and 2 at 2.72 Å) [cuboctahedron]", "Ni3": "8 Pt (2 at 2.65, 4 at 2.69 and 2 at 2.75 Å), 2 Ni at 2.66 Å and 2 Pd at 2.74 Å [cuboctahedron]", "Pd": "8 Pt (4 at 2.71 and 4 at 2.72 Å) and 4 Ni at 2.74 Å [cuboctahedron]", "Pt1": "6 Ni (2 at 2.59, 2 at 2.60 and 2 at 2.75 Å), 2 Pd at 2.72 Å and 4 Pt at 2.73 Å [cuboctahedron]", "Pt2": "7 Ni at 2.60 to 2.69 Å, 4 Pt (2 at 2.68 and 2 at 2.73 Å) and 1 Pd at 2.71 Å [cuboctahedron]"}, "shortest_distances_of_other_pairs_Å": {"Pd–Pd": 3.83}, "lowest_mixture_of_other_formulas": [{"formula": "NiPt", "space_group": "P4/mmm", "share_of_atoms": 0.667, "formation_energy_eV_per_atom": -0.132, "structure_is_from": "the Materials Project"}, {"formula": "NiPdPt2", "space_group": "P4/mmm", "share_of_atoms": 0.333, "formation_energy_eV_per_atom": -0.12, "structure_is_from": "Alexandria"}], "energy_above_that_mixture_meV_per_atom": 17}, "run_times": {"relaxation_and_ground_state": ["The learned potential PET-OMat, first guess at the structure, which DFT may not use (12 atoms): 8 s on 4 vCPUs (AMD EPYC).", "r²SCAN single point, 19 runs (12 atoms): from 11 s (216 k-points, light settings) to 61 s (216 k-points, spin-polarised, light settings) on 4 vCPUs, summing to 12 min.", "r²SCAN single point, 21 runs (spin-polarised): from 8 s (12 atoms, 300 k-points, light settings) to 57 s (24 atoms, 150 k-points, light settings) on 16 vCPUs, summing to 7.4 min.", "r²SCAN relaxation, 3 runs (spin-polarised, 5 steps): from 22 s (12 atoms, 240 k-points) to 48 s (24 atoms, 120 k-points) on 16 vCPUs, summing to 1.7 min.", "r²SCAN single point with band energies (12 atoms, 540 k-points, bands at 244 k-points, spin-polarised): 44 s on 16 vCPUs (Intel Xeon).", "r²SCAN single point with density of states (12 atoms, 108 k-points, 864-point k-mesh for the density of states, spin-polarised): 21 s on 16 vCPUs (Intel Xeon).", "r²SCAN+SOC single point with density of states (12 atoms, 108 k-points, 864-point k-mesh for the density of states): 57 s on 16 vCPUs (AMD EPYC).", "Together these used 3.8 vCPU-hours."]}}